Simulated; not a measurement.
{"formula": "Li3Ni4O8", "space_group": "C2/m", "property": "electric field gradients and quadrupole couplings", "method": {"name": "r²SCAN+U (U = 2.4 eV on Ni)", "program": "our DFT code", "known_error": "In our tests on 74 crystals, none a known magnet or with a U, 83 quadrupole couplings lay typically 10% from the measured ones, but small ones can be far off, and in four salts with nearly degenerate d orbitals Fe's Mössbauer splittings were mostly 1.6 to 3 times too large."}, "notes": ["The gradients are for atoms at rest. Vzz is the tensor's principal value of largest size. A coupling is the size of eQVzz/h, for the isotope's tabulated quadrupole moment Q (Stone, IAEA, INDC(NDS)-0833, 2021). A site's number counts its element's sites in the structure's order.", "The gradients are those of the magnetic state, whose order, uneven filling of the orbitals or slight distortion can give a site a gradient or an asymmetry that the structure's symmetry forbids. Where it makes a site's atoms differ, the largest is given. An NQR line leaves out the hyperfine field of that order, which would split it.", "The remaining notes are on the crystal's structure and ground state.", "In our tests on oxides, the gap in r²SCAN with a U missed measured ones by 0.5 eV on average, and was about as often too wide as too narrow.", "r²SCAN+U can choose the wrong magnetic order, or give one to a crystal that really has none."], "caution": "Some of these results are doubtful; see the notes after them.", "values": {"sites": {"Li1": {"Vzz_1e21_V_per_m2": 0.055, "asymmetry": 0.92, "Vzz_axis": "along c", "isotope": "7Li", "quadrupole_coupling_size_MHz": 0.053, "highest_NQR_line_MHz": 0.03}, "Li2": {"Vzz_1e21_V_per_m2": -0.109, "asymmetry": 0.89, "Vzz_axis": "towards a neighbouring O", "isotope": "7Li", "quadrupole_coupling_size_MHz": 0.105, "highest_NQR_line_MHz": 0.059}, "Ni1": {"Vzz_1e21_V_per_m2": 1.58, "asymmetry": 0.23, "isotope": "61Ni", "quadrupole_coupling_size_MHz": 6.21, "highest_NQR_line_MHz": 3.13}, "Ni2": {"Vzz_1e21_V_per_m2": -5.01, "asymmetry": 0.27, "isotope": "61Ni", "quadrupole_coupling_size_MHz": 19.6, "highest_NQR_line_MHz": 9.92}, "Ni3": {"Vzz_1e21_V_per_m2": -5.68, "asymmetry": 0.56, "isotope": "61Ni", "quadrupole_coupling_size_MHz": 22.2, "highest_NQR_line_MHz": 11.7}, "O1": {"Vzz_1e21_V_per_m2": 5.25, "asymmetry": 0.5, "isotope": "17O", "quadrupole_coupling_size_MHz": 3.25, "highest_NQR_line_MHz": 0.934}, "O2": {"Vzz_1e21_V_per_m2": -7.24, "asymmetry": 0.27, "isotope": "17O", "quadrupole_coupling_size_MHz": 4.48, "highest_NQR_line_MHz": 1.33}, "O3": {"Vzz_1e21_V_per_m2": -6.98, "asymmetry": 0.61, "isotope": "17O", "quadrupole_coupling_size_MHz": 4.32, "highest_NQR_line_MHz": 1.22}}}, "structure": {"cell": {"a": 10.103, "b": 5.538, "c": 5.751, "beta": 124.47}, "sites": [["Li", "2a", 0, 0, 0], ["Li", "4e", 0.25, 0.25, 0], ["Ni", "2c", 0, 0, 0.5], ["Ni", "2d", 0, 0.5, 0.5], ["Ni", "4f", 0.25, 0.25, 0.5], ["O", "4i", 0.2233, 0, 0.7044], ["O", "4i", 0.2475, 0, 0.2796], ["O", "8j", 0.001, 0.2469, 0.7202]], "relaxed_in": "r²SCAN+U (U = 2.4 eV on Ni)", "starting_structure": "a calculated one from the Materials Project"}, "ground_state": {"method": "r²SCAN+U", "program": "our DFT code", "energy_above_hull_meV_per_atom": 18, "magnetic_order": "ferrimagnetic"}, "notes_on_the_results": {"notes": ["The gradient at Ni1, Ni2 and Ni3 is less sure than the known error says. In our repeats of gradients over 0.3 × 10²¹ V/m² that passed our other checks, our DFT code's and VASP's sizes differed by over a quarter at 17 of 48 sites of Ni and 12 of 44 of Ir, against 4% of all others.", "Where the asymmetry is near 1, Vzz's sign and axis say little.", "The remaining notes are on the crystal's structure and ground state.", "The electrons with a U may settle in several states, and this is the lowest that a search found in this cell."]}, "run_times": {"this_property": ["Our DFT code, r²SCAN+U single point with electric field gradients (15 atoms, 320 k-points, spin-polarised): 33 s on 16 vCPUs (Intel Xeon)."]}}